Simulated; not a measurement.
{"formula": "C4H8CuN2O4", "space_group": "P2_1/c", "property": "relaxed structure and formation energy", "method": {"name": "r²SCAN+rVV10", "program": "dft", "known_error": "On molecular and organic crystals with hydrogen in our tests, none with a Hubbard U, it put 14 formation energies 0.1 eV per atom below their measured enthalpies, and made volumes 5% too small, on average. Its competing phases and elements may have used any of our builds. Put on one zero, their energies agreed within 0.13 meV per atom in nine of ten, but about one magnetic run in fifty ended in another state."}, "notes": ["The hull is built from a list of measured and predicted phases of these elements, in the same method. Most of those were relaxed by a learned potential and then loosely by DFT, which in a few left the potential's cell as it was.", "In our tests the cohesive energies of 22 transition metals missed by 0.4 eV per atom on average, and a compound carries its elements' errors in proportion.", "The formation energy leaves out zero-point energy, which matters with so much hydrogen, and in our tests those of compounds rich in N–H bonds lay 0.06 to 0.19 eV per atom below their measured enthalpies.", "The cohesive energy is relative to free atoms, and not to free molecules.", "An organic compound can lie far above the hull and still keep, since its bonds change only over high barriers.", "The groups are judged by their atoms' distances, and leave out bonds to metals.", "A label such as N1 counts that element's sites, in the structure's order.", "The formation energy is relative to N₂ molecules, H₂ molecules, fcc Cu, graphite and O₂ molecules.", "Our list of phases has no other structure of this formula, so none was compared.", "r²SCAN binds monovalent Cu in oxides too weakly against divalent Cu and the metal, by about 0.1 eV for each Cu atom in our test against measurement. So it makes Cu₂O unstable against CuO and Cu, though the real one is stable.", "Without a U, the gap in r²SCAN+rVV10 of a compound with moments on an open d shell can be several times too narrow.", "r²SCAN+rVV10 can choose the wrong magnetic order, or give one to a crystal that really has none."], "caution": "Some of these results are doubtful; see the notes after them.", "values": {"formation_energy_eV_per_atom": -0.586, "energy_above_hull_meV_per_atom": 133, "cohesive_energy_eV_per_atom": 4.52, "band_gap_eV": 1.73, "gap_is_direct": false, "least_direct_gap_eV": 1.85, "density_g_per_cm3": 2.32, "volume_Å3_per_atom": 7.99, "magnetic_order": "ferrimagnetic", "kind_of_order_is_decided_in_this_method": false, "net_moment_μB_per_formula_unit": 0.5, "covalent_groups_of_non_metals_per_formula_unit": {"C2H4NO2": 2}, "dimensions_of_bonding": 0, "is_polar": false, "nearest_neighbours_Å": {"N–H": 1.02, "H–C": 1.09, "C–O": 1.24, "Cu–O": 1.94}, "neighbours": {"N1 and N2": "2 H at 1.02 Å (105 to 107° apart), 1 C at 1.47 Å and 1 Cu at 1.98 Å (C–N–Cu 108 to 109°)", "H1, H4, H7 and H8": "1 C at 1.09 Å", "H2, H3 and H6": "1 N at 1.02 Å, facing 1 O at 2.02 to 2.07 Å (N–H···O 144 to 151°)", "H5": "1 N at 1.02 Å, facing 1 O at 1.98 Å (N–H···O 157°)", "Cu": "4 O (2 at 1.94 to 1.95 and 2 at 2.62 to 2.80 Å) and 2 N at 1.98 Å [CuO₂N₂ square, angles 85 to 95°; 1 more O at 3.33 Å]", "C1 and C4": "2 O at 1.24 to 1.29 Å (123 to 124° apart) and 1 C at 1.52 Å", "C2 and C3": "2 H at 1.09 Å (107 to 108° apart), 1 N at 1.47 Å and 1 C at 1.52 Å (N–C–C 110 to 112°)", "O1 and O4": "1 C at 1.24 Å and 1 Cu at 2.62 to 2.80 Å (C–O–Cu 111 to 119°)", "O2 and O3": "1 C at 1.28 to 1.29 Å and 1 Cu at 1.94 to 1.95 Å (C–O–Cu 114 to 115°)"}, "shortest_distances_of_other_pairs_Å": {"Cu–C": 2.74}, "lowest_mixture_of_other_formulas": [{"formula": "NH4HCO3", "space_group": "Pccn", "share_of_atoms": 0.526, "formation_energy_eV_per_atom": -0.965, "structure_is_from": "the Materials Project"}, {"formula": "NH4CH2O2N", "space_group": "Ibam", "share_of_atoms": 0.289, "formation_energy_eV_per_atom": -0.731, "structure_is_from": "the Materials Project"}, {"formula": "C", "share_of_atoms": 0.132}, {"formula": "Cu", "share_of_atoms": 0.053}], "energy_above_that_mixture_meV_per_atom": 133}, "measured": ["Measured at 298 K: a = 9.427 Å, b = 5.116 Å, c = 14.288 Å and β = 111.67° (Gschwind and Jansen, Acta Crystallographica E, 2011; COD 2231691). The relaxed volume is 5.2% smaller. In the measured cell, the relaxed fractional coordinates put every atom but H within 0.10 Å of its measured place, and every H within 0.30 Å. A measured place of H is often rough, above all where it was found with X-rays, which hardly see H and put it too near the atom that it is bonded to.", "Measured: volume 8.43 Å³/atom (298 K, diffraction)."], "structure": {"cell": {"a": 9.307, "b": 5.038, "c": 13.984, "beta": 112.25}, "sites": [["N", "4e", 0.2265, 0.2207, 0.3425], ["N", "4e", 0.2407, 0.7154, 0.1261], ["H", "4e", 0.1175, 0.2404, 0.9521], ["H", "4e", 0.1426, 0.0826, 0.3078], ["H", "4e", 0.1384, 0.7212, 0.0633], ["H", "4e", 0.2893, 0.0545, 0.9776], ["H", "4e", 0.2622, 0.5966, 0.6553], ["H", "4e", 0.326, 0.1139, 0.3774], ["H", "4e", 0.3287, 0.6205, 0.0099], ["H", "4e", 0.4596, 0.7167, 0.6188], ["Cu", "4e", 0.2311, 0.0353, 0.7325], ["C", "4e", 0.0909, 0.6198, 0.3644], ["C", "4e", 0.1831, 0.1246, 0.9164], ["C", "4e", 0.3676, 0.6343, 0.0938], ["C", "4e", 0.4358, 0.133, 0.6383], ["O", "4e", 0.0143, 0.7442, 0.4057], ["O", "4e", 0.1013, 0.6908, 0.2791], ["O", "4e", 0.3728, 0.2536, 0.6936], ["O", "4e", 0.4553, 0.7246, 0.8817]], "relaxed_in": "r²SCAN+rVV10", "before_relaxation": {"source": "a measured one from the Crystallography Open Database", "space_group": "P2_1/c", "cell": {"a": 9.427, "b": 5.116, "c": 14.288, "beta": 111.67}, "sites": [["N", "4e", 0.2296, 0.2358, 0.3447], ["N", "4e", 0.2427, 0.714, 0.129], ["H", "4e", 0.1074, 0.2293, 0.933], ["H", "4e", 0.163, 0.107, 0.316], ["H", "4e", 0.164, 0.733, 0.082], ["H", "4e", 0.2597, 0.0677, 0.9721], ["H", "4e", 0.272, 0.622, 0.66], ["H", "4e", 0.315, 0.158, 0.376], ["H", "4e", 0.323, 0.613, 0.0219], ["H", "4e", 0.4447, 0.7433, 0.6133], ["Cu", "4e", 0.2331, 0.0268, 0.7353], ["C", "4e", 0.087, 0.6247, 0.3612], ["C", "4e", 0.1738, 0.1181, 0.9122], ["C", "4e", 0.3641, 0.6268, 0.0947], ["C", "4e", 0.4311, 0.1351, 0.6395], ["O", "4e", 0.0068, 0.741, 0.3992], ["O", "4e", 0.1049, 0.6989, 0.2808], ["O", "4e", 0.3716, 0.2461, 0.6969], ["O", "4e", 0.4637, 0.7283, 0.881]]}}, "notes_on_the_results": {"notes": ["DFT reaches this structure both by itself and after a learned potential has taken the relaxation's first steps. No distortion of lower symmetry was looked for, except any that an order of spins or orbitals brings, so the crystal may be unstable against one.", "The lowest orders that were compared lie within 1 meV per magnetic atom of each other, so in this method the crystal would order only below about 10 K, if at all, unless other pairs of spins couple more strongly.", "Its volume ends 5% smaller than in the measured structure from which it began. The calculation leaves out thermal and zero-point expansion.", "The strongest bonds, judged by their lengths, form separate CuC₄O₄N₂H₈ groups, and the shortest contact between those is H–O at 1.98 Å. Between atoms other than H it is Cu–O at 2.62 Å.", "The magnetic order is undecided, since the lowest states are too close to rank with confidence.", "The gap depends on the order: in r²SCAN+rVV10 and on the same k-points, another state, with opposed spins and no net moment, has a gap that is 0.08 eV wider.", "The band gap runs from the top of the valence bands at Γ in the majority spin to the bottom of the conduction bands at the zone-boundary point k = (0, 0.5, 0) in the other. The least direct gap within one spin lies at Γ. Here k is in the reciprocal axes of the conventional cell."]}, "run_times": {"relaxation_and_ground_state": ["The learned potential PET-MAD, first guess at the structure, which DFT may not use (76 atoms): 26 s on 4 vCPUs (AMD EPYC).", "r²SCAN+rVV10 single point, 19 runs: from 4 s (76 atoms, 12 k-points, light settings) to 29 s (152 atoms, 8 k-points, spin-polarised, light settings) on 16 vCPUs, summing to 4.6 min.", "r²SCAN+rVV10 relaxation, 5 runs (spin-polarised): from 28 s (76 atoms, 12 k-points, 9 steps) to 2.2 min (152 atoms, 30 k-points, 2 steps) on 16 vCPUs (Intel Xeon), summing to 5.8 min.", "r²SCAN+rVV10 single point with band energies, 2 runs (76 atoms, 60 k-points, spin-polarised): 51 s (bands at 14 k-points) and 2.8 min (bands at 82 k-points) on 16 vCPUs.", "Together these used 3.8 vCPU-hours."]}}